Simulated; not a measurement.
{"formula": "TlDySe2", "space_group": "R-3m", "property": "self-trapping of a carrier as a small polaron", "of": {"carrier": "electron"}, "method": {"name": "r²SCAN+rVV10 supercell at one k-point, searched from several distortions in PBEsol, with the carrier's self-interaction avoided by taking its energy from an orbital of the distorted, neutral cell and its forces from a run with a twentieth of it", "program": "VASP 6.6.1, with our DFT code for the permittivities", "known_error": "In 34 cases in oxides and halides, of which only three were free holes, it agreed with measurement on whether a carrier traps itself."}, "notes": ["A starting distortion around a single atom was calculated for Dy and Tl, and for no other element. The 4f shell of Dy is frozen, so the electron can't go into it here. If it does in the real crystal, it is trapped more deeply.", "The values leave out spin–orbit coupling.", "The remaining notes are on the crystal's structure and ground state.", "Dy is calculated as trivalent, with its 4f electrons held in the core, so their moment and levels are left out. Its PAW file is pslibrary's, regenerated with an added f projector that was set by agreement with VASP.", "The gap in r²SCAN+rVV10 is typically 20 to 30% too narrow, by our tests.", "The ground state's values with spin–orbit coupling are our DFT code's without it, plus the changes that VASP finds in r²SCAN, since our DFT code can't add it with our PAW files that hold 4f electrons in the core."], "values": {"trapping_energy_eV": 0.0}, "structure": {"cell": {"a": 4.127, "c": 23.085}, "sites": [["Tl", "3a", 0, 0, 0], ["Dy", "3b", 0, 0, 0.5], ["Se", "6c", 0, 0, 0.2353]], "relaxed_in": "r²SCAN+rVV10", "starting_structure": "a calculated one from the Materials Project"}, "ground_state": {"method": "r²SCAN+rVV10", "program": "our DFT code", "energy_above_hull_meV_per_atom": 0, "magnetic_order_without_4f_moments": "none"}, "notes_on_the_results": {"notes": ["The supercell has 48 atoms, and its images lie 11.5 Å apart. In that cell, at one mean-value k-point, away from Γ, VASP relaxed four starting distortions with PBEsol, in which none bound the electron, and then the likeliest of them with r²SCAN+rVV10. In r²SCAN+rVV10, at that k-point, the undistorted cell's lowest empty orbital is 86% on Dy and 12% on Se, counting only what lies within spheres about the atoms, which would miss much of it if it is s-like.", "No self-trapped electron was found. From the likeliest starting structure it spread too far to count as localised in both functionals, even when the forces that it exerts on the atoms were artificially increased. So the trapping energy is given as 0. A large polaron, wider than the cell, isn't ruled out."]}, "run_times": {"this_property": ["Our DFT code, r²SCAN single point, 2 runs (4 atoms): 5 s (100 k-points) and 6 s (392 k-points) on 4 vCPUs (AMD EPYC).", "Our DFT code, r²SCAN single point with band energies, 3 runs (4 atoms, 100 k-points): from 5 s (bands at 26 k-points) to 6 s (bands at 68 k-points) on 4 vCPUs (AMD EPYC), summing to 16 s.", "Our DFT code, r²SCAN DFPT Γ-point phonons, permittivity and Born charges with their ground state (4 atoms, 196 k-points, 256-point k-mesh for the field's response in a reduced basis, 2,376-point k-mesh for the sum of the electric susceptibility): 2.6 min on 16 vCPUs (Intel Xeon)."]}}